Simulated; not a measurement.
{"series": "Ions by the loss of X from SiFClX2, in the gas", "what_changes": "the ligand X", "about": "These values are gathered from the members' own records, and the series may have further members that aren't given here. A pair of members is compared in the methods that have both. The methods disagree on it if two put it in opposite orders, each by more than any stated margin, and it's otherwise too close to tell if one is within that margin. Signs are counted likewise. A percentage is null where the mean size is within the margin. Agreement between methods doesn't show that they're right.", "quantities": [{"quantity": "the threshold at 0 K of dissociative attachment, with the electron on what is lost, in eV", "methods_and_checks": ["A threshold is the least energy that an electron has to bring for the parts at rest, with no barrier or resonance calculated, and a negative one means that the step gives out energy. Single points in PySCF, in a triple-zeta basis with diffuse functions (quadruple zeta for CCSD(T)), on ωB97X-D3(BJ) structures, with a shared spin–orbit shift and, unless the value is vertical, zero-point energy. A member may never have been made. Each ion has the lowest form that any start reached. Other isomers weren't searched for, and may lie lower. Thresholds of attachment aren't checked against measurements."], "members": [{"member": "e⁻ + SiH2FCl → SiHFCl + H⁻ (X = H)", "ωB97M-V": 3.24, "PBE0-D3(BJ)": 3.19, "r²SCAN-D4": 3.1, "B2GP-PLYP-D3(BJ)": 3.39, "CCSD(T)": 3.3}, {"member": "e⁻ + SiFClBr2 → SiFClBr + Br⁻ (X = Br)", "ωB97M-V": 0.74, "PBE0-D3(BJ)": 0.64, "r²SCAN-D4": 0.56, "B2GP-PLYP-D3(BJ)": 0.69, "CCSD(T)": 0.72}, {"member": "e⁻ + SiFClI2 → SiFClI + I⁻ (X = I)", "ωB97M-V": 0.14, "PBE0-D3(BJ)": 0.09, "r²SCAN-D4": -0.03, "B2GP-PLYP-D3(BJ)": 0.15, "CCSD(T)": 0.11}], "agreement": {"margin": 0.05, "all methods": {"on_each_member's_sign": {"agree": 2, "disagree": 0, "too_close_to_tell": 1}, "on_each_pair's_order": {"agree": 3, "disagree": 0}}, "PBE0-D3(BJ) against ωB97M-V": {"on_each_member's_sign": {"agree": 3, "disagree": 0}, "on_each_pair's_order": {"agree": 3, "disagree": 0}, "mean_difference": -0.0667, "mean_absolute_difference_as_percent_of_the_mean_size": 4.9, "mean_absolute_difference_in_changes_between_members_as_percent_of_their_mean_size": 1.6}, "r²SCAN-D4 against ωB97M-V": {"on_each_member's_sign": {"agree": 2, "disagree": 0, "too_close_to_tell": 1}, "on_each_pair's_order": {"agree": 3, "disagree": 0}, "mean_difference": -0.163, "mean_absolute_difference_as_percent_of_the_mean_size": 11.9, "mean_absolute_difference_in_changes_between_members_as_percent_of_their_mean_size": 1.3}, "B2GP-PLYP-D3(BJ) against ωB97M-V": {"on_each_member's_sign": {"agree": 3, "disagree": 0}, "on_each_pair's_order": {"agree": 3, "disagree": 0}, "mean_difference": 0.0367, "mean_absolute_difference_as_percent_of_the_mean_size": 5.1, "mean_absolute_difference_in_changes_between_members_as_percent_of_their_mean_size": 6.5}, "CCSD(T) against ωB97M-V": {"on_each_member's_sign": {"agree": 3, "disagree": 0}, "on_each_pair's_order": {"agree": 3, "disagree": 0}, "mean_difference": 0.00333, "mean_absolute_difference_as_percent_of_the_mean_size": 2.7, "mean_absolute_difference_in_changes_between_members_as_percent_of_their_mean_size": 2.9}}}, {"quantity": "the threshold at 0 K of dissociative ionisation, in eV", "methods_and_checks": ["A threshold is the least energy that an electron has to bring for the parts at rest, with no barrier or resonance calculated, and a negative one means that the step gives out energy. Single points in PySCF, in a triple-zeta basis with diffuse functions (quadruple zeta for CCSD(T)), on ωB97X-D3(BJ) structures, with a shared spin–orbit shift and, unless the value is vertical, zero-point energy. A member may never have been made. Each ion has the lowest form that any start reached. Other isomers weren't searched for, and may lie lower. The check that follows covers only the members that are marked as within it. On 16 measured thresholds of dissociative ionisation (of halomethanes, three hydrides and three carbonyls), ωB97M-V is off by a mean of 0.25 eV (2.1%), which passes the limit of 3% that was set beforehand, as do its trends."], "members": [{"member": "e⁻ + SiH2FCl → SiHFCl⁺ + H + 2 e⁻ (X = H)", "ωB97M-V": 11.92, "PBE0-D3(BJ)": 11.92, "r²SCAN-D4": 11.96, "B2GP-PLYP-D3(BJ)": 11.91, "CCSD(T)": 12.02}, {"member": "e⁻ + SiFClBr2 → SiFClBr⁺ + Br + 2 e⁻ (X = Br)", "ωB97M-V": 11.91, "PBE0-D3(BJ)": 12.02, "r²SCAN-D4": 12.04, "B2GP-PLYP-D3(BJ)": 11.93, "CCSD(T)": 11.97}, {"member": "e⁻ + SiFClI2 → SiFClI⁺ + I + 2 e⁻ (X = I)", "ωB97M-V": 10.82, "PBE0-D3(BJ)": 10.97, "r²SCAN-D4": 10.91, "B2GP-PLYP-D3(BJ)": 10.85, "CCSD(T)": 10.83}], "agreement": {"margin": 0.05, "all methods": {"on_each_member's_sign": {"agree": 3, "disagree": 0}, "on_each_pair's_order": {"agree": 2, "disagree": 0, "too_close_to_tell": 1}}, "PBE0-D3(BJ) against ωB97M-V": {"on_each_member's_sign": {"agree": 3, "disagree": 0}, "on_each_pair's_order": {"agree": 2, "disagree": 0, "too_close_to_tell": 1}, "mean_difference": 0.0867, "mean_absolute_difference_as_percent_of_the_mean_size": 0.8, "mean_absolute_difference_in_changes_between_members_as_percent_of_their_mean_size": 13.6}, "r²SCAN-D4 against ωB97M-V": {"on_each_member's_sign": {"agree": 3, "disagree": 0}, "on_each_pair's_order": {"agree": 2, "disagree": 0, "too_close_to_tell": 1}, "mean_difference": 0.0867, "mean_absolute_difference_as_percent_of_the_mean_size": 0.8, "mean_absolute_difference_in_changes_between_members_as_percent_of_their_mean_size": 8.2}, "B2GP-PLYP-D3(BJ) against ωB97M-V": {"on_each_member's_sign": {"agree": 3, "disagree": 0}, "on_each_pair's_order": {"agree": 2, "disagree": 0, "too_close_to_tell": 1}, "mean_difference": 0.0133, "mean_absolute_difference_as_percent_of_the_mean_size": 0.2, "mean_absolute_difference_in_changes_between_members_as_percent_of_their_mean_size": 3.6}, "CCSD(T) against ωB97M-V": {"on_each_member's_sign": {"agree": 3, "disagree": 0}, "on_each_pair's_order": {"agree": 2, "disagree": 0, "too_close_to_tell": 1}, "mean_difference": 0.0567, "mean_absolute_difference_as_percent_of_the_mean_size": 0.5, "mean_absolute_difference_in_changes_between_members_as_percent_of_their_mean_size": 8.2}}}, {"quantity": "the threshold at 0 K of dissociative attachment, with the electron on what remains, in eV", "methods_and_checks": ["A threshold is the least energy that an electron has to bring for the parts at rest, with no barrier or resonance calculated, and a negative one means that the step gives out energy. Single points in PySCF, in a triple-zeta basis with diffuse functions (quadruple zeta for CCSD(T)), on ωB97X-D3(BJ) structures, with a shared spin–orbit shift and, unless the value is vertical, zero-point energy. A member may never have been made. Each ion has the lowest form that any start reached. Other isomers weren't searched for, and may lie lower. Thresholds of attachment aren't checked against measurements."], "members": [{"member": "e⁻ + SiH2FCl → SiHFCl⁻ + H (X = H)", "ωB97M-V": 1.84, "PBE0-D3(BJ)": 1.82, "r²SCAN-D4": 1.92, "B2GP-PLYP-D3(BJ)": 1.94, "CCSD(T)": 1.96}, {"member": "e⁻ + SiFClBr2 → SiFClBr⁻ + Br (X = Br)", "ωB97M-V": 0.97, "PBE0-D3(BJ)": 1.13, "r²SCAN-D4": 1.22, "B2GP-PLYP-D3(BJ)": 1.11, "CCSD(T)": 1.09}, {"member": "e⁻ + SiFClI2 → SiFClI⁻ + I (X = I)", "ωB97M-V": -0.03, "PBE0-D3(BJ)": 0.19, "r²SCAN-D4": 0.2, "B2GP-PLYP-D3(BJ)": 0.17, "CCSD(T)": 0.07}], "agreement": {"margin": 0.05, "all methods": {"on_each_member's_sign": {"agree": 2, "disagree": 0, "too_close_to_tell": 1}, "on_each_pair's_order": {"agree": 3, "disagree": 0}}, "PBE0-D3(BJ) against ωB97M-V": {"on_each_member's_sign": {"agree": 2, "disagree": 0, "too_close_to_tell": 1}, "on_each_pair's_order": {"agree": 3, "disagree": 0}, "mean_difference": 0.12, "mean_absolute_difference_as_percent_of_the_mean_size": 14.1, "mean_absolute_difference_in_changes_between_members_as_percent_of_their_mean_size": 12.8}, "r²SCAN-D4 against ωB97M-V": {"on_each_member's_sign": {"agree": 2, "disagree": 0, "too_close_to_tell": 1}, "on_each_pair's_order": {"agree": 3, "disagree": 0}, "mean_difference": 0.187, "mean_absolute_difference_as_percent_of_the_mean_size": 19.7, "mean_absolute_difference_in_changes_between_members_as_percent_of_their_mean_size": 9.1}, "B2GP-PLYP-D3(BJ) against ωB97M-V": {"on_each_member's_sign": {"agree": 2, "disagree": 0, "too_close_to_tell": 1}, "on_each_pair's_order": {"agree": 3, "disagree": 0}, "mean_difference": 0.147, "mean_absolute_difference_as_percent_of_the_mean_size": 15.5, "mean_absolute_difference_in_changes_between_members_as_percent_of_their_mean_size": 5.3}, "CCSD(T) against ωB97M-V": {"on_each_member's_sign": {"agree": 2, "disagree": 0, "too_close_to_tell": 1}, "on_each_pair's_order": {"agree": 3, "disagree": 0}, "mean_difference": 0.113, "mean_absolute_difference_as_percent_of_the_mean_size": 12.0, "mean_absolute_difference_in_changes_between_members_as_percent_of_their_mean_size": 1.1}}}]}